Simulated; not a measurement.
{"formula": "Sr2PdAu3Al4", "space_group": "P-4m2", "property": "electric field gradients and quadrupole couplings", "method": {"name": "r²SCAN", "program": "our DFT code", "known_error": "These runs use's own PAW data, which differ from the ground state's."}, "notes": ["The gradients are for atoms at rest. Vzz is the tensor's principal value of largest size. A coupling is the size of eQVzz/h, for the isotope's tabulated quadrupole moment Q (Stone, IAEA, INDC(NDS)-0833, 2021). A site's number counts its element's sites in the structure's order.", "Spin–orbit coupling is left out, which can move the gradients at and beside Au. In our tests it moved some heavy elements' by next to nothing, and Bi's in Bi₂Se₃ by over half.", "At Sr, Pd, Al1, Al2 and Al3, a coarser mesh of k-points may change the gradient by up to a quarter, or by 0.04 × 10²¹ V/m² where it is small."], "caution": "Some of these results are doubtful; see the notes after them.", "structure": {"cell": {"a": 4.484, "c": 10.405}, "sites": [["Sr", "2g", 0, 0.5, 0.2461], ["Pd", "1a", 0, 0, 0], ["Au", "1b", 0.5, 0.5, 0], ["Au", "2g", 0, 0.5, 0.632], ["Al", "1c", 0.5, 0.5, 0.5], ["Al", "1d", 0, 0, 0.5], ["Al", "2g", 0, 0.5, 0.8826]], "relaxed_in": "r²SCAN", "starting_structure": "a calculated one from the Alexandria database"}, "values": {"sites": {"Sr": {"Vzz_1e21_V_per_m2": 1.51, "asymmetry": 0.56, "isotope": "87Sr", "quadrupole_coupling_size_MHz": 11.1, "highest_NQR_line_MHz": 1.8}, "Pd": {"Vzz_1e21_V_per_m2": 7.67, "asymmetry": 0.0, "isotope": "105Pd", "quadrupole_coupling_size_MHz": 122, "highest_NQR_line_MHz": 36.7}, "Au1": {"Vzz_1e21_V_per_m2": 12.3, "asymmetry": 0.0, "Vzz_axis": "along c", "isotope": "197Au", "quadrupole_coupling_size_MHz": 163, "highest_NQR_line_MHz": 81.3}, "Au2": {"Vzz_1e21_V_per_m2": 1.49, "asymmetry": 0.14, "Vzz_axis": "along c (towards a neighbouring Al)", "isotope": "197Au", "quadrupole_coupling_size_MHz": 19.7, "highest_NQR_line_MHz": 9.86}, "Al1": {"Vzz_1e21_V_per_m2": -0.52, "asymmetry": 0.0, "isotope": "27Al", "quadrupole_coupling_size_MHz": 1.86, "highest_NQR_line_MHz": 0.558}, "Al2": {"Vzz_1e21_V_per_m2": -0.54, "asymmetry": 0.0, "isotope": "27Al", "quadrupole_coupling_size_MHz": 1.92, "highest_NQR_line_MHz": 0.576}, "Al3": {"Vzz_1e21_V_per_m2": 0.45, "asymmetry": 0.41, "isotope": "27Al", "quadrupole_coupling_size_MHz": 1.59, "highest_NQR_line_MHz": 0.464}}}, "ground_state": {"method": "r²SCAN", "program": "our DFT code", "energy_above_hull_meV_per_atom": 16, "magnetic_order": "none"}, "notes_on_the_results": {"notes": ["At Au2, a coarser mesh of k-points changes the gradient by 7%.", "By Löwdin's projections in our DFT code, Au1's d orbitals hold 9.58 electrons, and dxy + dx²−y² − (dxz + dyz)/2 − dz² is −0.02, with z along the axis of Vzz; Au2's d orbitals hold 9.56 electrons, and dxy + dx²−y² − (dxz + dyz)/2 − dz² is −0.01, with z along the axis of Vzz. These counts move charge from anions to cations, so they compare only between sites with like neighbours, and to about 0.03 electron. A positive imbalance makes Vzz more positive, but uneven p orbitals, which aren't counted, often outweigh it.", "The gradient at Pd is what is left of large parts that cancel. In our repeats of gradients over 0.3 × 10²¹ V/m² that passed our other checks, our DFT code's and VASP's sizes differed by over a quarter at 3 of 36 sites of Pd.", "The gradient at Au1 and Au2 is less sure than the known error says. Those of linear gold(I) were 11 to 38% too small, and those of square-planar gold(III) up to 1.9 mm/s off, most of all where the measured one is near zero."]}, "run_times": {"this_property": ["Our DFT code, r²SCAN single point with electric field gradients (10 atoms, 1,960 k-points): 78 s on 4 vCPUs (Intel Xeon).", "Our DFT code, r²SCAN single point with electric field gradients on a coarser k-mesh as a check (10 atoms, 864 k-points): 61 s on 4 vCPUs (Intel Xeon).", "Our DFT code, r²SCAN single point (10 atoms, 432 k-points): 39 s on 4 vCPUs (AMD EPYC).", "Together these used 12 vCPU-minutes."]}}